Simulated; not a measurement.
{"formula": "C6H13Cl2NO", "space_group": "P-1", "property": "Bader charges", "method": {"name": "r²SCAN+rVV10, with Bader's analysis of the density", "program": "our DFT code", "known_error": "In our tests on over 100 crystals, our DFT code's and VASP's mean charges of an element differed by 0.01 e in the median, and by about 0.3 e at most, in perchlorates, where our DFT code's match a calculation with all the electrons."}, "notes": ["Sites are numbered by element in the order of the structure's list, and are given only where an element's atoms differ by 0.05 e or more.", "A Bader charge is not an oxidation state: in a salt it's usually smaller, and in an alloy it also counts how the atoms share the space.", "Our own script averages the atoms' charges, and gives any maximum of the density on a bond between two like atoms of a non-metal or metalloid to those atoms.", "The remaining notes are on the crystal's structure and ground state.", "In a crystal of molecules, the gap in r²SCAN+rVV10 was typically 35 to 45% narrower than by G₀W₀ in our tests."], "values": {"mean_charges_e": {"C": 0.3, "H": 0.11, "O": -1.12, "N": -1.09, "Cl": -0.54}, "charges_of_unlike_sites_e": {"C1": 0.24, "C2": 0.25, "C3": 0.25, "C4": 0.5, "C5": 0.49, "C6": 0.08, "H1": 0.09, "H2": 0.08, "H3": 0.1, "H4": 0.08, "H5": 0.12, "H6": 0.08, "H7": 0.09, "H8": 0.09, "H9": 0.11, "H10": 0.48, "H11": 0.03, "H12": 0.04, "H13": 0.1, "Cl1": -0.31, "Cl2": -0.77}, "mean_basin_volumes_Å3": {"C": 7.9, "H": 5.6, "O": 14.1, "N": 8.5, "Cl": 33.0}}, "structure": {"cell": {"a": 6.906, "b": 7.979, "c": 8.539, "alpha": 64.02, "beta": 84.91, "gamma": 85.1}, "sites": [["C", "2i", 0.1748, 0.2686, 0.4638], ["C", "2i", 0.1951, 0.4401, 0.1463], ["C", "2i", 0.2007, 0.0911, 0.2866], ["C", "2i", 0.2454, 0.4397, 0.4705], ["C", "2i", 0.2615, 0.6046, 0.1669], ["C", "2i", 0.3193, 0.0537, 0.1471], ["H", "2i", 0.0163, 0.2725, 0.4642], ["H", "2i", 0.0366, 0.4432, 0.1465], ["H", "2i", 0.0443, 0.1029, 0.2703], ["H", "2i", 0.186, 0.4496, 0.5887], ["H", "2i", 0.2328, 0.9751, 0.4128], ["H", "2i", 0.2085, 0.7327, 0.0602], ["H", "2i", 0.2273, 0.1406, 0.5716], ["H", "2i", 0.2607, 0.439, 0.026], ["H", "2i", 0.3241, 0.9047, 0.1842], ["H", "2i", 0.4088, 0.2567, 0.2981], ["H", "2i", 0.405, 0.4285, 0.4705], ["H", "2i", 0.4215, 0.6006, 0.162], ["H", "2i", 0.4674, 0.0992, 0.1296], ["O", "2i", 0.1843, 0.6068, 0.3263], ["N", "2i", 0.2548, 0.2628, 0.2973], ["Cl", "2i", 0.2168, 0.1645, 0.935], ["Cl", "2i", 0.3048, 0.7478, 0.7115]], "relaxed_in": "r²SCAN+rVV10", "starting_structure": "a measured one from the Crystallography Open Database"}, "ground_state": {"method": "r²SCAN+rVV10", "program": "our DFT code", "energy_above_hull_meV_per_atom": 175, "magnetic_order": "none"}, "run_times": {"this_property": ["Our DFT code, r²SCAN+rVV10 single point with Bader charges (46 atoms, 120 k-points): 31 s on 16 vCPUs (AMD EPYC)."]}}